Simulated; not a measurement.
{"series": "Permittivity and gap: perovskite SrTiO₃, as a (001) film under biaxial strain", "what_changes": "the strain", "about": "These values are gathered from the members' own records, and the series may have further members that aren't given here. A pair of members is compared in the methods that have both. The methods disagree on it if two put it in opposite orders, each by more than any stated margin, and it's otherwise too close to tell if one is within that margin. Signs are counted likewise. A percentage is null where the mean size is within the margin. Agreement between methods doesn't show that they're right.", "quantities": [{"quantity": "1000 over the static permittivity normal to the film", "methods_and_checks": ["DFT in VASP at 0 K, in small ordered cells, from structures that the learned potential PET-MAD proposed. Each functional has its own relaxations. A ferroelectric cell's permittivity is that of one frozen domain. So a dopant or strain that makes it more polar can lower it here, and yet raise it at room temperature, by bringing the Curie point nearer. No such permittivity has a check against measurements. Of the checks against measurements that bear on such cells, r²SCAN+rVV10 passed 2 and missed 3, as the members' records say. Undoped SrTiO₃ is slightly ferroelectric here in r²SCAN+rVV10 and PBEsol, but not in the LDA, so a change that undoes this can raise its permittivity. The real crystal isn't polar even when cold, because of its ions' quantum motion, which is left out here."]}, {"quantity": "1000 over the mean static permittivity", "methods_and_checks": ["DFT in VASP at 0 K, in small ordered cells, from structures that the learned potential PET-MAD proposed. Each functional has its own relaxations. A ferroelectric cell's permittivity is that of one frozen domain. So a dopant or strain that makes it more polar can lower it here, and yet raise it at room temperature, by bringing the Curie point nearer. No such permittivity has a check against measurements. Of the checks against measurements that bear on such cells, r²SCAN+rVV10 passed 2 and missed 3, as the members' records say. Undoped SrTiO₃ is slightly ferroelectric here in r²SCAN+rVV10 and PBEsol, but not in the LDA, so a change that undoes this can raise its permittivity. The real crystal isn't polar even when cold, because of its ions' quantum motion, which is left out here."]}, {"quantity": "the permittivity between fields of ±1 MV/cm normal to the film", "methods_and_checks": ["DFT in VASP at 0 K, in small ordered cells, from structures that the learned potential PET-MAD proposed. Each functional has its own relaxations. Of the checks against measurements that bear on such cells, r²SCAN+rVV10 passed none and missed 1, as the members' records say."], "agreement": {"margin": 7.4, "all methods": {"on_each_pair's_order": {"agree": 27, "disagree": 9}}}}, {"quantity": "the gap, in eV", "methods_and_checks": ["DFT in VASP at 0 K, in small ordered cells, from structures that the learned potential PET-MAD proposed. Each functional has its own relaxations, but for the hybrids and any G₀W₀, which are on the r²SCAN+rVV10 structures. Of the checks against measurements that bear on such cells, HSE06 passed 1 and missed none, as the members' records say."]}]}